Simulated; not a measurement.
{"formula": "Ti5O8", "space_group": "P1", "property": "electric field gradients and quadrupole couplings", "method": {"name": "r²SCAN+U (U = 1.4 eV on Ti)", "program": "dft", "known_error": "In our tests on 74 crystals, none a known magnet or with a U, 83 quadrupole couplings lay typically 10% from the measured ones, but small ones can be far off, and in four salts with nearly degenerate d orbitals Fe's Mössbauer splittings were mostly 1.6 to 3 times too large."}, "notes": ["The gradients are for atoms at rest. Vzz is the tensor's principal value of largest size. A coupling is the size of eQVzz/h, for the isotope's tabulated quadrupole moment Q (Stone, IAEA, INDC(NDS)-0833, 2021). A site's number counts its element's sites in the structure's order.", "The gradients are those of the magnetic state, whose order, uneven filling of the orbitals or slight distortion can give a site a gradient or an asymmetry that the structure's symmetry forbids. Where it makes a site's atoms differ, the largest is given. An NQR line leaves out the hyperfine field of that order, which would split it.", "The remaining notes are on the crystal's structure and ground state.", "r²SCAN+U can choose the wrong magnetic order, or give one to a crystal that really has none.", "A U can give moments to a compound with one d electron that really has none, as it does the metal SrVO₃, and VO₂, whose ions really pair."], "caution": "Some of these results are doubtful; see the notes after them.", "structure": {"cell": {"a": 5.59, "b": 9.075, "c": 9.072, "alpha": 68.39, "beta": 85.14, "gamma": 85.25}, "sites": [["Ti", "1a", 0, 0, 0], ["Ti", "1a", 0.0031, 0.2543, 0.2472], ["Ti", "1a", 0.0106, 0.7543, 0.7553], ["Ti", "1a", 0.0938, 0.1703, 0.6344], ["Ti", "1a", 0.0868, 0.8998, 0.405], ["Ti", "1a", 0.0962, 0.6464, 0.1613], ["Ti", "1a", 0.1022, 0.408, 0.8853], ["Ti", "1a", 0.5054, 0.2485, 0.7482], ["Ti", "1a", 0.5005, 0.7516, 0.251], ["Ti", "1a", 0.5008, 0.0134, 0.4935], ["Ti", "1a", 0.5001, 0.5033, 0.0054], ["Ti", "1a", 0.5867, 0.9074, 0.891], ["Ti", "1a", 0.5969, 0.1571, 0.1457], ["Ti", "1a", 0.6083, 0.4223, 0.4002], ["Ti", "1a", 0.6163, 0.6433, 0.6455], ["O", "1a", 0.1546, 0.3452, 0.7178], ["O", "1a", 0.1404, 0.8629, 0.2047], ["O", "1a", 0.1508, 0.9565, 0.5911], ["O", "1a", 0.1493, 0.4538, 0.0951], ["O", "1a", 0.288, 0.0493, 0.8402], ["O", "1a", 0.3097, 0.1089, 0.2886], ["O", "1a", 0.3085, 0.6049, 0.7992], ["O", "1a", 0.3302, 0.5402, 0.3358], ["O", "1a", 0.4342, 0.7143, 0.0454], ["O", "1a", 0.4488, 0.806, 0.4423], ["O", "1a", 0.4568, 0.2097, 0.5361], ["O", "1a", 0.4456, 0.3044, 0.9468], ["O", "1a", 0.6234, 0.4586, 0.5954], ["O", "1a", 0.6432, 0.8583, 0.7001], ["O", "1a", 0.6435, 0.9553, 0.0918], ["O", "1a", 0.6512, 0.3639, 0.1986], ["O", "1a", 0.7935, 0.6101, 0.2799], ["O", "1a", 0.8117, 0.0409, 0.3444], ["O", "1a", 0.8007, 0.1105, 0.7969], ["O", "1a", 0.8122, 0.5449, 0.8497], ["O", "1a", 0.9513, 0.7265, 0.5476], ["O", "1a", 0.934, 0.2831, 0.4443], ["O", "1a", 0.9479, 0.7981, 0.9466], ["O", "1a", 0.9525, 0.2139, 0.0418]], "relaxed_in": "r²SCAN+U (U = 1.4 eV on Ti)", "starting_structure": "a calculated one from the Materials Project"}, "values": {"sites": {"Ti1": {"Vzz_1e21_V_per_m2": 7.01, "asymmetry": 0.3, "Vzz_axis": "at 22° to its shortest bond (to O)", "isotope": "49Ti", "quadrupole_coupling_size_MHz": 41.9, "highest_NQR_line_MHz": 8.89}, "Ti2": {"Vzz_1e21_V_per_m2": 3.44, "asymmetry": 0.26, "Vzz_axis": "along c (towards a neighbouring O)", "isotope": "49Ti", "quadrupole_coupling_size_MHz": 20.6, "highest_NQR_line_MHz": 4.38}, "Ti3": {"Vzz_1e21_V_per_m2": 2.29, "asymmetry": 0.23, "Vzz_axis": "along c (towards a neighbouring O)", "isotope": "49Ti", "quadrupole_coupling_size_MHz": 13.7, "highest_NQR_line_MHz": 2.92}, "Ti4": {"Vzz_1e21_V_per_m2": 3.96, "asymmetry": 0.2, "Vzz_axis": "at 20° to its shortest bond (to O)", "isotope": "49Ti", "quadrupole_coupling_size_MHz": 23.7, "highest_NQR_line_MHz": 5.05}, "Ti5": {"Vzz_1e21_V_per_m2": -2.42, "asymmetry": 0.65, "Vzz_axis": "at 36° to its shortest bond (to O)", "isotope": "49Ti", "quadrupole_coupling_size_MHz": 14.5, "highest_NQR_line_MHz": 2.96}, "Ti6": {"Vzz_1e21_V_per_m2": 3.35, "asymmetry": 0.29, "Vzz_axis": "towards a neighbouring O", "isotope": "49Ti", "quadrupole_coupling_size_MHz": 20.0, "highest_NQR_line_MHz": 4.25}, "Ti7": {"Vzz_1e21_V_per_m2": -3.88, "asymmetry": 0.24, "Vzz_axis": "at 16° to its shortest bond (to O)", "isotope": "49Ti", "quadrupole_coupling_size_MHz": 23.2, "highest_NQR_line_MHz": 4.93}, "Ti8": {"Vzz_1e21_V_per_m2": 5.26, "asymmetry": 0.29, "Vzz_axis": "at 23° to its shortest bond (to O)", "isotope": "49Ti", "quadrupole_coupling_size_MHz": 31.4, "highest_NQR_line_MHz": 6.67}, "Ti9": {"Vzz_1e21_V_per_m2": 4.84, "asymmetry": 0.3, "Vzz_axis": "at 17° to its shortest bond (to O)", "isotope": "49Ti", "quadrupole_coupling_size_MHz": 28.9, "highest_NQR_line_MHz": 6.14}, "Ti10": {"Vzz_1e21_V_per_m2": 6.49, "asymmetry": 0.19, "Vzz_axis": "towards a neighbouring O", "isotope": "49Ti", "quadrupole_coupling_size_MHz": 38.8, "highest_NQR_line_MHz": 8.27}, "Ti11": {"Vzz_1e21_V_per_m2": 5.08, "asymmetry": 0.32, "Vzz_axis": "towards a neighbouring O", "isotope": "49Ti", "quadrupole_coupling_size_MHz": 30.3, "highest_NQR_line_MHz": 6.43}, "Ti12": {"Vzz_1e21_V_per_m2": 4.23, "asymmetry": 0.18, "Vzz_axis": "towards a neighbouring O", "isotope": "49Ti", "quadrupole_coupling_size_MHz": 25.3, "highest_NQR_line_MHz": 5.4}, "Ti13": {"Vzz_1e21_V_per_m2": 6.04, "asymmetry": 0.24, "Vzz_axis": "towards a neighbouring O", "isotope": "49Ti", "quadrupole_coupling_size_MHz": 36.1, "highest_NQR_line_MHz": 7.69}, "Ti14": {"Vzz_1e21_V_per_m2": -3.3, "asymmetry": 0.43, "Vzz_axis": "towards a neighbouring O", "isotope": "49Ti", "quadrupole_coupling_size_MHz": 19.7, "highest_NQR_line_MHz": 4.14}, "Ti15": {"Vzz_1e21_V_per_m2": 5.79, "asymmetry": 0.27, "Vzz_axis": "at 24° to its shortest bond (to O)", "isotope": "49Ti", "quadrupole_coupling_size_MHz": 34.6, "highest_NQR_line_MHz": 7.35}, "O1": {"Vzz_1e21_V_per_m2": -1.99, "asymmetry": 0.52, "isotope": "17O", "quadrupole_coupling_size_MHz": 1.23, "highest_NQR_line_MHz": 0.353}, "O2": {"Vzz_1e21_V_per_m2": -2.48, "asymmetry": 0.38, "isotope": "17O", "quadrupole_coupling_size_MHz": 1.53, "highest_NQR_line_MHz": 0.448}, "O3": {"Vzz_1e21_V_per_m2": -2.71, "asymmetry": 0.49, "isotope": "17O", "quadrupole_coupling_size_MHz": 1.68, "highest_NQR_line_MHz": 0.483}, "O4": {"Vzz_1e21_V_per_m2": -3.63, "asymmetry": 0.15, "isotope": "17O", "quadrupole_coupling_size_MHz": 2.25, "highest_NQR_line_MHz": 0.671}, "O5": {"Vzz_1e21_V_per_m2": -2.71, "asymmetry": 0.44, "isotope": "17O", "quadrupole_coupling_size_MHz": 1.68, "highest_NQR_line_MHz": 0.486}, "O6": {"Vzz_1e21_V_per_m2": -2.4, "asymmetry": 0.37, "isotope": "17O", "quadrupole_coupling_size_MHz": 1.48, "highest_NQR_line_MHz": 0.434}, "O7": {"Vzz_1e21_V_per_m2": -2.34, "asymmetry": 0.66, "isotope": "17O", "quadrupole_coupling_size_MHz": 1.45, "highest_NQR_line_MHz": 0.404}, "O8": {"Vzz_1e21_V_per_m2": -2.19, "asymmetry": 0.74, "isotope": "17O", "quadrupole_coupling_size_MHz": 1.35, "highest_NQR_line_MHz": 0.374}, "O9": {"Vzz_1e21_V_per_m2": -2.88, "asymmetry": 0.61, "isotope": "17O", "quadrupole_coupling_size_MHz": 1.78, "highest_NQR_line_MHz": 0.504}, "O10": {"Vzz_1e21_V_per_m2": -3.04, "asymmetry": 0.37, "isotope": "17O", "quadrupole_coupling_size_MHz": 1.88, "highest_NQR_line_MHz": 0.55}, "O11": {"Vzz_1e21_V_per_m2": -2.33, "asymmetry": 0.47, "isotope": "17O", "quadrupole_coupling_size_MHz": 1.44, "highest_NQR_line_MHz": 0.416}, "O12": {"Vzz_1e21_V_per_m2": -2.7, "asymmetry": 0.61, "isotope": "17O", "quadrupole_coupling_size_MHz": 1.67, "highest_NQR_line_MHz": 0.472}, "O13": {"Vzz_1e21_V_per_m2": -2.0, "asymmetry": 0.06, "isotope": "17O", "quadrupole_coupling_size_MHz": 1.24, "highest_NQR_line_MHz": 0.371}, "O14": {"Vzz_1e21_V_per_m2": -3.0, "asymmetry": 0.39, "isotope": "17O", "quadrupole_coupling_size_MHz": 1.85, "highest_NQR_line_MHz": 0.541}, "O15": {"Vzz_1e21_V_per_m2": -2.93, "asymmetry": 0.22, "isotope": "17O", "quadrupole_coupling_size_MHz": 1.81, "highest_NQR_line_MHz": 0.539}, "O16": {"Vzz_1e21_V_per_m2": -2.36, "asymmetry": 0.9, "isotope": "17O", "quadrupole_coupling_size_MHz": 1.46, "highest_NQR_line_MHz": 0.393}, "O17": {"Vzz_1e21_V_per_m2": -1.76, "asymmetry": 0.55, "isotope": "17O", "quadrupole_coupling_size_MHz": 1.09, "highest_NQR_line_MHz": 0.311}, "O18": {"Vzz_1e21_V_per_m2": -2.27, "asymmetry": 0.6, "isotope": "17O", "quadrupole_coupling_size_MHz": 1.4, "highest_NQR_line_MHz": 0.396}, "O19": {"Vzz_1e21_V_per_m2": -2.61, "asymmetry": 0.41, "isotope": "17O", "quadrupole_coupling_size_MHz": 1.62, "highest_NQR_line_MHz": 0.47}, "O20": {"Vzz_1e21_V_per_m2": -2.61, "asymmetry": 0.24, "isotope": "17O", "quadrupole_coupling_size_MHz": 1.61, "highest_NQR_line_MHz": 0.479}, "O21": {"Vzz_1e21_V_per_m2": -2.13, "asymmetry": 0.39, "isotope": "17O", "quadrupole_coupling_size_MHz": 1.32, "highest_NQR_line_MHz": 0.385}, "O22": {"Vzz_1e21_V_per_m2": 1.89, "asymmetry": 0.97, "isotope": "17O", "quadrupole_coupling_size_MHz": 1.17, "highest_NQR_line_MHz": 0.311}, "O23": {"Vzz_1e21_V_per_m2": -2.67, "asymmetry": 0.76, "isotope": "17O", "quadrupole_coupling_size_MHz": 1.65, "highest_NQR_line_MHz": 0.455}, "O24": {"Vzz_1e21_V_per_m2": -2.42, "asymmetry": 0.62, "isotope": "17O", "quadrupole_coupling_size_MHz": 1.5, "highest_NQR_line_MHz": 0.421}}}, "ground_state": {"method": "r²SCAN+U", "program": "dft", "energy_above_hull_meV_per_atom": 30, "magnetic_order": "ferrimagnetic", "kind_of_order_is_decided_in_this_method": false}, "notes_on_the_results": {"notes": ["Where the asymmetry is near 1, Vzz's sign and axis say little.", "The remaining notes are on the crystal's structure and ground state.", "The magnetic order is undecided, since the lowest states are too close to rank with confidence.", "The electrons with a U may settle in several states, and this is the lowest that a search found in this cell."]}, "run_times": {"this_property": ["r²SCAN+U single point with electric field gradients (39 atoms, 96 k-points, spin-polarised): 4.2 min on 16 vCPUs (AMD EPYC)."]}}